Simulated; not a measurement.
{"subject": "Diffusion of one Pd adatom at a B step (with a triangular microfacet) of Ir(111)", "series": ["Adatoms at a B step (with a triangular microfacet) of Ir(111), in which the adatom changes", "Pd adatoms at a B step (with a triangular microfacet) of metals' close-packed faces, in which the substrate's metal changes"], "substrate": "The cell has Ir₉₆ and one adatom, in 10.84 × 12.72 Å at 90°, and is 24.9 Å high. It was cut from the fcc crystal (a = 3.834 Å in r²SCAN+rVV10), with close-packed rows along x, and its lowest 48 atoms are held. The slab is the vicinal (3 3 2) face, whose straight steps have no kinks and lie only five or six rows apart. The clean slab was relaxed in each semilocal method, also from one random shake, which found nothing lower by over 0.02 eV. No other reconstruction was tried, whatever the real face does.", "method": {"r²SCAN+rVV10": "Plane-wave PAW in the DFT code, with a cutoff of 570 eV (the middle of a smooth one), 3 × 3 k-points centred on Γ, Gaussian smearing of 0.15 eV extrapolated to zero, and a dipole correction. Sites and saddles were run without spin, unless a test of each found a lower magnetic state. Each site and saddle is converged to 0.03 eV/Å on DFT's own forces, and each saddle's DFT curvature along its path is negative or nearly zero, unless a doubt says otherwise. Forces had an SCF tolerance of 1e-6 eV an atom, which is looser than the default. Each energy had the default, and the program's search for lower electronic states.", "PBEsol": "Converged in the same way at its own lattice constant (-0.1%), with a cutoff of 420 eV. Its points began at r²SCAN+rVV10's, and it had no search of its own for other sites or paths.", "RPBE": "Converged in the same way at its own lattice constant (+1.4%), with a cutoff of 420 eV. Its points began at r²SCAN+rVV10's, and it had no search of its own for other sites or paths.", "search": "The learned potential PET-MAD-S v1.6.0, corrected to this case's 32 r²SCAN+rVV10 points, proposed the structures. From 19 unlike places it found 8 sites and traced 4 paths between sites, and 3 exchanges with one surface atom, of which DFT followed the lowest if it came within about 0.6 eV of the hops. Every energy here is DFT's, but which sites a saddle joins, and the stability of each point in other directions, rest on that corrected potential. An exchange that DFT didn't follow can still end far below the adatom's lowest site.", "left_out": "The energies have no zero-point or thermal part, and no spin–orbit coupling. The cell is neutral, and the surface has no defects but those named."}, "known_errors": ["Against 5 measured barriers along steps, r²SCAN+rVV10's median error is 35% (0.27 eV), and against 10 measured Ehrlich–Schwoebel barriers it is 0.15 eV (120% of their mean size), with 0.68 eV the worst. PBEsol's are 39% and 136%, and RPBE's 30% and 98%. Always guessing the median measured value would err by 18% and 0.05 eV (44%), so both miss our marks. It was noticed afterwards that one measured descent probably counts from a trap at the step's brink. Counted so, r²SCAN+rVV10's median error falls to 0.10 eV (85%), which still misses. Real steps have kinks, at which descent can be easier. On flat faces, mostly of metals, r²SCAN+rVV10's barriers have a median error of 26% against 87 measurements, which misses our mark of 20%.", "Against 26 measured adsorption energies of metal atoms, nearly all on metals, r²SCAN+rVV10's median error is 26% (0.53 eV; always guessing the measured median gives 15%), and it binds too strongly in 21. That misses our mark of 10%.", "A harder search from other starts, begun on another potential, was made for 7 random cases of this sort (1 slower one had not ended, and may do worse). It changed none of 27 barriers by over 0.03 eV, and 1 more had a value in only one of the searches. Rearranged structures are only met by chance, and it met one over 0.1 eV below the usual search's lowest in none of those cases.", "In 4 random cases at steps, one more layer with a finer k-mesh and more vacuum changed barriers by a mean of 0.02 eV (4% of their mean size) and at most 0.05 eV, and adsorption energies by a mean of 0.01 eV (1% or less of their mean size) and at most 0.01 eV. It changed one case's Ehrlich–Schwoebel barriers by more, from +0.09 to -0.06 eV by a hop, and from -0.07 to -0.16 by exchange. Wider terraces weren't tried. "], "meanings": "An adsorption energy is from the clean slab and the free atom, and is negative where the atom binds. The terrace's hop runs along the step, between the first and second rows behind the edge's own. A barrier for descending counts from the lowest site at the brink, or from the terrace's if the brink has none. An Ehrlich–Schwoebel barrier is the descent's saddle less that of the terrace's hop. In an exchange the adatom takes the place of an atom of the edge, and pushes it out to the step's foot. Exchange on the terrace and along the foot isn't covered, though on some (100) faces it is the terrace's easier move.", "doubts": ["Some of these results are doubtful; see the notes after them."], "energies_eV": {"barrier for hopping on the terrace": {"r²SCAN+rVV10": 0.214, "PBEsol": 0.212, "RPBE": 0.182}, "barrier for hopping along the step's foot": {"r²SCAN+rVV10": 0.652, "PBEsol": 0.699, "RPBE": 0.551}, "barrier for descending by a hop": {"r²SCAN+rVV10": 0.565, "PBEsol": 0.547, "RPBE": 0.46}, "Ehrlich–Schwoebel barrier, by a hop": {"r²SCAN+rVV10": 0.317, "PBEsol": 0.259, "RPBE": 0.197}, "energy at the step's foot, from the terrace": {"r²SCAN+rVV10": -0.732, "PBEsol": -0.784, "RPBE": -0.522}, "adsorption energy at the step's foot": {"r²SCAN+rVV10": -4.771, "PBEsol": -4.766, "RPBE": -3.488}}, "agreement_between_methods": ["The barrier for hopping along the step's foot spans 0.148 eV among these 3 methods, or 23% of their mean size.", "The adsorption energy at the step's foot spans 1.283 eV among these 3 methods, or 30% of their mean size.", "They agree on the sign of each energy that more than one of them gives."], "rates_per_second": {"about": "At 25, 100, 250 and 400 °C, for crossing one copy of that saddle from the site that its barrier counts from, by transition-state theory with no tunnelling or recrossing. Every method takes r²SCAN+rVV10's prefactors, which treat the adatom alone, on a held slab, as a quantum harmonic oscillator. The prefactors haven't been checked against measurements, and an error of 0.1 eV in a barrier changes a rate 49-fold at 25 °C and 5.6-fold at 400 °C.", "hopping on the terrace": {"prefactor": "1.9e12, 1.9e12, 1.9e12, 1.9e12 (from vibrations of 2.2, 2.4 and 5.5 THz at the site, and 2.8 and 5.5 THz across the saddle)", "r²SCAN+rVV10": "4.6e8, 2.4e9, 1.6e10, 4.7e10", "PBEsol": "4.9e8, 2.6e9, 1.7e10, 4.9e10", "RPBE": "1.6e9, 6.6e9, 3.3e10, 8.2e10", "fastest_over_slowest": "3.5, 2.7, 2, 1.7"}, "hopping along the step's foot": {"prefactor": "1.7e12, 1.7e12, 1.7e12, 1.7e12 (from vibrations of 1.9, 3.2 and 5.0 THz at the site, and 4.2 and 4.3 THz across the saddle)", "r²SCAN+rVV10": "1.7e1, 2.7e3, 9.1e5, 2.3e7", "PBEsol": "2.7e0, 6.3e2, 3.2e5, 1.0e7", "RPBE": "8.4e2, 6.3e4, 8.5e6, 1.3e8", "fastest_over_slowest": "3.2e2, 1.0e2, 27, 13"}, "descending by a hop": {"prefactor": "1.7e12, 1.7e12, 1.7e12, 1.7e12 (from vibrations of 2.3, 2.3 and 5.6 THz at the site, and 3.2 and 5.3 THz across the saddle)", "r²SCAN+rVV10": "4.9e2, 4.0e4, 6.2e6, 1.0e8", "PBEsol": "9.8e2, 7.1e4, 9.3e6, 1.4e8", "RPBE": "2.9e4, 1.1e6, 6.4e7, 6.2e8", "fastest_over_slowest": "60, 26, 10, 6.1"}}, "sites_and_saddles_in_r²SCAN+rVV10": {"terrace site": {"nearest_neighbours_A": "2 Ir at 2.59, 1 Ir at 2.61", "distance_beyond_the_edge's_row_A": -2.96, "height_over_the_edge's_row_A": 2.11, "most_displaced_atom_of_the_slab": "Ir, by 0.03 Å", "adatom's_Bader_charge_e": 0.06, "adatom's_Hirshfeld_moment_muB": 0.0, "change_in_the_work_function_eV": -0.4, "atoms_around_the_adatom_A": "Pd 0.00 0.00 0.00; Ir 1.38 1.07 -1.91; Ir -1.38 1.07 -1.91; Ir 0.00 -1.23 -2.30; Ir 0.00 3.29 -1.56; Ir 2.72 -1.22 -2.32; Ir -2.72 -1.22 -2.32"}, "saddle on the terrace": {"energy_over_the_terrace_site_eV": 0.214, "nearest_neighbours_A": "2 Ir at 2.53", "distance_beyond_the_edge's_row_A": -3.41, "height_over_the_edge's_row_A": 2.15, "most_displaced_atom_of_the_slab": "Ir, by 0.04 Å", "adatom's_Bader_charge_e": 0.07, "adatom's_Hirshfeld_moment_muB": 0.0, "change_in_the_work_function_eV": -0.38, "adatom's_rough_share_of_the_motion_along_the_path": 0.97, "atoms_around_the_adatom_A": "Pd 0.00 0.00 0.00; Ir -0.73 -0.79 -2.28; Ir 0.66 1.54 -1.89; Ir 1.99 -0.76 -2.24; Ir -2.06 1.50 -1.85; Ir -0.71 3.75 -1.51; Ir 0.65 -3.09 -2.67; Ir 3.37 1.51 -1.88; Ir -3.44 -0.77 -2.27"}, "site at the brink": {"energy_over_the_terrace_site_eV": -0.034, "nearest_neighbours_A": "1 Ir at 2.59, 2 Ir at 2.60", "distance_beyond_the_edge's_row_A": -0.69, "height_over_the_edge's_row_A": 2.1, "most_displaced_atom_of_the_slab": "Ir, by 0.03 Å", "adatom's_Bader_charge_e": 0.02, "adatom's_Hirshfeld_moment_muB": 0.0, "change_in_the_work_function_eV": -0.4, "atoms_around_the_adatom_A": "Pd 0.00 0.00 0.00; Ir 0.00 -1.19 -2.30; Ir 1.37 1.06 -1.93; Ir -1.37 1.06 -1.93; Ir 2.72 -1.18 -2.30; Ir -2.72 -1.18 -2.30"}, "saddle of the descent by a hop": {"energy_over_the_terrace_site_eV": 0.531, "nearest_neighbours_A": "2 Ir at 2.48", "distance_beyond_the_edge's_row_A": 1.2, "height_over_the_edge's_row_A": 1.66, "most_displaced_atom_of_the_slab": "Ir, by 0.11 Å", "adatom's_Bader_charge_e": 0.01, "adatom's_Hirshfeld_moment_muB": 0.0, "change_in_the_work_function_eV": -0.31, "adatom's_rough_share_of_the_motion_along_the_path": 1.0, "atoms_around_the_adatom_A": "Pd 0.00 0.00 0.00; Ir 1.46 -0.87 -1.81; Ir -1.46 -0.87 -1.81; Ir 0.00 0.42 -3.68; Ir 0.00 -3.09 -2.19; Ir 4.08 -0.89 -1.85; Ir -4.08 -0.89 -1.85; Ir 1.35 2.74 -3.40; Ir -1.35 2.74 -3.40; Ir 2.71 0.44 -3.70; Ir -2.71 0.44 -3.69"}, "site at the step's foot": {"energy_over_the_terrace_site_eV": -0.732, "nearest_neighbours_A": "1 Ir at 2.60, 4 Ir at 2.73", "distance_beyond_the_edge's_row_A": 2.4, "height_over_the_edge's_row_A": 0.05, "most_displaced_atom_of_the_slab": "Ir, by 0.08 Å", "adatom's_Bader_charge_e": 0.03, "adatom's_Hirshfeld_moment_muB": 0.0, "change_in_the_work_function_eV": -0.1, "atoms_around_the_adatom_A": "Pd 0.00 0.00 0.00; Ir 0.00 -1.06 -2.38; Ir 1.36 1.27 -2.00; Ir -1.37 1.27 -2.00; Ir 1.36 -2.33 -0.45; Ir -1.36 -2.33 -0.45; Ir 2.73 -1.03 -2.32; Ir -2.73 -1.03 -2.32; Ir 0.00 3.55 -1.60"}, "saddle along the step's foot": {"energy_over_the_terrace_site_eV": -0.08, "nearest_neighbours_A": "1 Ir at 2.51, 1 Ir at 2.52", "distance_beyond_the_edge's_row_A": 2.47, "height_over_the_edge's_row_A": 0.19, "most_displaced_atom_of_the_slab": "Ir, by 0.05 Å", "adatom's_Bader_charge_e": 0.09, "adatom's_Hirshfeld_moment_muB": 0.0, "change_in_the_work_function_eV": -0.16, "adatom's_rough_share_of_the_motion_along_the_path": 0.98, "atoms_around_the_adatom_A": "Pd 0.00 0.00 0.00; Ir 0.00 -2.44 -0.60; Ir 0.00 1.24 -2.20; Ir -1.36 -1.09 -2.47; Ir 1.36 -1.09 -2.47; Ir -2.72 -2.40 -0.60; Ir 2.72 -2.40 -0.60; Ir -2.72 1.22 -2.17; Ir 2.72 1.23 -2.17; Ir 1.36 3.50 -1.77; Ir -1.36 3.50 -1.77"}}, "clean_surface": {"work_function_eV": {"r²SCAN+rVV10": 5.41, "PBEsol": 5.41, "RPBE": 5.15}}, "free_atom": {"moment_muB": {"r²SCAN+rVV10": 0.0, "PBEsol": 0.0, "RPBE": 0.0}}, "notes_on_the_results": {"doubts": ["For the terrace site, saddle on the terrace, saddle of the descent by a hop and clean slab, the program warned in r²SCAN+rVV10 that it couldn't rule out a lower magnetic state."]}, "run_times": ["r²SCAN+rVV10 relaxation of a bulk metal in the DFT code (1 atoms): 12 s on 8 vCPUs (AMD EPYC).", "r²SCAN+rVV10 relaxation of a clean slab (96 atoms): 2,454 s on 16 vCPUs (AMD EPYC).", "search for sites and paths on the learned potential PET-MAD-S v1.6.0 (97 atoms): 348 s on 8 vCPUs (AMD EPYC).", "r²SCAN+rVV10 single points that steer the search in the DFT code, 8 runs (97 atoms): 24 to 32 s each on one H100.", "search for sites and paths on the learned potential PET-MAD-S v1.6.0, corrected to the DFT points so far, 2 runs (97 atoms): 333 to 344 s each on 8 vCPUs (Intel Xeon).", "r²SCAN+rVV10 points that settle a minimum, and its search for lower states, in the DFT code, 3 runs (97 atoms): 110 to 125 s each on one H100.", "r²SCAN+rVV10 points that settle a saddle, and its search for lower states, in the DFT code, 3 runs (97 atoms): 136 to 172 s each on one H100.", "r²SCAN+rVV10 single point of a clean slab, with the search for lower states, in the DFT code (96 atoms): 2,422 s on 16 vCPUs (AMD EPYC).", "r²SCAN+rVV10 states of a free atom in the DFT code (1 atoms): 141 s on 8 vCPUs (AMD EPYC).", "r²SCAN+rVV10 single points for the adatom's vibrations in the DFT code, 6 runs (97 atoms): 32 to 48 s each on one H100.", "PBEsol relaxation of a bulk metal in the DFT code (1 atoms): 8 s on 8 vCPUs (AMD EPYC).", "PBEsol relaxation of a clean slab, 2 runs (96 atoms): 67 to 348 s each on 16 vCPUs (AMD EPYC).", "PBEsol single point of a clean slab, with the search for lower states, in the DFT code (96 atoms): 370 s on 16 vCPUs (AMD EPYC).", "PBEsol states of a free atom in the DFT code (1 atoms): 14 s on 8 vCPUs (AMD EPYC).", "PBEsol points that settle a minimum, and its search for lower states, in the DFT code, 3 runs (97 atoms): 31 to 36 s each on one H100.", "PBEsol points that settle a saddle, and its search for lower states, in the DFT code, 3 runs (97 atoms): 36 to 50 s each on one H100.", "RPBE relaxation of a bulk metal in the DFT code (1 atoms): 9 s on 8 vCPUs (AMD EPYC).", "RPBE relaxation of a clean slab, 2 runs (96 atoms): 52 to 372 s each on 16 vCPUs (AMD EPYC).", "RPBE single point of a clean slab, with the search for lower states, in the DFT code (96 atoms): 360 s on 16 vCPUs (AMD EPYC).", "RPBE states of a free atom in the DFT code (1 atoms): 18 s on 8 vCPUs (AMD EPYC).", "RPBE points that settle a minimum, and its search for lower states, in the DFT code, 3 runs (97 atoms): 33 s each on one H100.", "RPBE points that settle a saddle, and its search for lower states, in the DFT code, 3 runs (97 atoms): 36 to 44 s each on one H100."]}